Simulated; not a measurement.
{"formula": "CuZn2GaSe4", "space_group": "I-42m", "property": "point defect", "of": {"defect": "Cu vacancy"}, "method": {"name": "r²SCAN supercell at one k-point, searched from several starting structures in PBEsol, corrected for its size, and set against HSE06's band edges", "program": "VASP 6.6.1, with our DFT code for the band edges and the permittivity, and pydefect 0.10.1 for the correction", "known_error": "This sort of defect wasn't checked systematically, but donors' levels deeper than 0.1 eV were 0.4 eV from measured ones on average, and anion vacancies' 0.6 eV; formation energies were 0.5 eV off for Schottky and Frenkel pairs, nearly all in halides, and a like calculation of neutral oxygen vacancies was 0.8 eV off."}, "notes": ["Charges from +1 to −1 were calculated, in a supercell of 48 atoms whose images lie 10.5 Å apart. There, at one mean-value k-point, away from Γ, VASP relaxed six defect structures with PBEsol, and then, with r²SCAN, the best at each charge that the defect held. A relaxation stops, often at its first step in the second functional, once it is predicted to gain under 4 meV more in the first or 8 meV in the second, and that gain is counted. One that runs out of steps may have up to 50 meV left. The size correction (after Kumagai and Oba) uses a static permittivity of 10.3 to 10.5 by axis.", "The remaining notes are on the crystal's structure and ground state.", "r²SCAN puts Cu's and Ag's filled d levels too high, so such a compound's gap is typically 0.6 to 1.1 eV too narrow, and can close."], "structure": {"cell": {"a": 5.641, "c": 11.197}, "sites": [["Cu", "2a", 0, 0, 0], ["Zn", "4d", 0, 0.5, 0.25], ["Ga", "2b", 0, 0, 0.5], ["Se", "8i", 0.2492, 0.2492, 0.1226]], "relaxed_in": "r²SCAN", "starting_structure": "a calculated one from the Materials Project"}, "values": {"host_band_gap_eV": 1.8, "stable_charges": [0, -1], "transition_levels": [{"charges": "0/-1", "above_valence_band_eV": 0.06, "below_conduction_band_eV": 1.74, "kind": "shallow acceptor"}], "formation_energy_with_fermi_level_at_valence_band_top_eV": {"0": 0.77, "-1": 0.83}, "formation_energy_with_fermi_level_in_mid_gap_eV": -0.07, "growth_for_these_energies": {"favours_the_defect": "most", "chemical_potentials_from_elements_at_0_K_eV": {"Cu": -0.42}, "in_equilibrium_with": ["solid ZnSe from the Materials Project", "solid CuGaSe₂ from the Materials Project", "solid Cu₂GaSe₃ from OQMD", "solid ZnGa₂Se₄ from the Materials Project"]}, "opposite_growth": {"chemical_potentials_from_elements_at_0_K_eV": {"Cu": 0.0}, "in_equilibrium_with": ["elemental Cu"], "adds_to_formation_energy_eV": 0.42}}, "ground_state": {"method": "r²SCAN", "program": "our DFT code", "energy_above_hull_meV_per_atom": 4, "magnetic_order": "none"}, "notes_on_the_results": {"notes": ["Aligned by the mean electrostatic potential, HSE06's valence-band top lies 0.55 eV below r²SCAN's, and its conduction-band bottom 0.22 eV above r²SCAN's, whose gap is 1.04 eV with the supercell's settings. Unless it is said below, a deep level stays put while those edges move, so its depth changes by that edge's shift.", "The level (0/−1) is shallow: no deeper state of its hole was found by a search that began in PBEsol, and a hydrogen-like model with a calculated band mass of 0.48 free-electron masses binds it by roughly 0.06 eV.", "At a charge of −1, its 4 nearest Se (at first 2.42 Å away) move about 0.1 Å inwards.", "These energies put the crystal 4 meV per atom above its competing phases of other formulas, which is within the functional's error, so it is taken as level with them, which narrows the chemical potentials' range or fixes them.", "With the Fermi level less than 0.97 eV below the conduction-band bottom its energy is below zero, so it would form until it had pushed the Fermi level back."]}, "run_times": {"this_property": ["Our DFT code, r²SCAN single point (8 atoms, 75 k-points): 8 s on 4 vCPUs (Intel Xeon 6975P-C).", "Our DFT code, HSE06 single point (8 atoms, 75 k-points): 33 s on 16 vCPUs (AMD EPYC).", "Our DFT code, r²SCAN single point with band energies (8 atoms, 5×5×5 k-mesh, bands at 4 k-points): 11 s on 4 vCPUs (AMD EPYC).", "Our DFT code, r²SCAN DFPT Γ-point phonons, permittivity and Born charges with their ground state (8 atoms, 147 k-points, 8×8×8 k-mesh for the density and further k-points of its own for the field's response): 67 s on 16 vCPUs (AMD EPYC).", "pydefect, finite-size charge corrections, 5 runs: 2 s each on 4 vCPUs (AMD EPYC), summing to 10 s.", "Its runs, timed or not, include those on the perfect crystal, and any on an element, but not those behind its hull of competing phases."]}}